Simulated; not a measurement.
{"formula": "Cu2ZnSnSe4", "space_group": "I-42m", "property": "relaxed structure and ground state", "method": {"name": "MS2", "program": "VASP 6.6.1", "in_general": "The crystal is relaxed with density functional theory in VASP, a plane-wave PAW code, using MS2, a meta-GGA functional, with spin. DFT starts from a learned potential's guess (PET-MAD or PET-OMat) where that lies near the starting structure, and from the starting structure too where the guess goes far. A few collinear magnetic orders are tried wherever a moment survives, and the relaxation keeps the starting symmetry unless such an order lowers it. All this is at 0 K, for perfectly ordered crystals, without zero-point energy, spin–orbit coupling, a Hubbard U or long-range dispersion forces. VASP gives the energies, forces and stresses, and our own optimiser moves the atoms and the cell, with the stress corrected for the finite cutoff. In our tests, runs on one structure settled in states up to 0.17 eV per atom apart, and volumes were up to 8% too small."}, "structure": {"cell": {"a": 5.67, "c": 11.369}, "sites": [["Cu", "4d", 0, 0.5, 0.25], ["Zn", "2a", 0, 0, 0], ["Sn", "2b", 0, 0, 0.5], ["Se", "8i", 0.2404, 0.2404, 0.1348]], "relaxed_in": "MS2", "starting_structure": "a calculated one from the Materials Project", "before_relaxation": {"space_group": "I-42m", "cell": {"a": 5.758, "c": 11.521}, "sites": [["Cu", "4d", 0, 0.5, 0.25], ["Zn", "2a", 0, 0, 0], ["Sn", "2b", 0, 0, 0.5], ["Se", "8i", 0.2409, 0.2409, 0.1352]]}}, "values": {"volume_Å3_per_atom": 22.85, "density_g_per_cm3": 5.7, "formation_energy_eV_per_atom": -0.33, "band_gap_eV": 0.0, "magnetic_order": "none"}, "notes_on_the_results": {"notes": ["Relaxed Cu₂ZnSnSe₄: space group I-42m, 8 atoms in the primitive cell, 22.85 Å³ per atom, 5.70 g/cm³", "Neighbours: Cu has 4 Se at 2.40 Å [CuSe₄ tetrahedron, angles 107 to 114°]. Zn has 4 Se at 2.46 Å [ZnSe₄ tetrahedron, angles 103 to 113°]. Sn has 4 Se at 2.59 Å [SnSe₄ tetrahedron]. Se has 2 Cu at 2.40 Å, 1 Zn at 2.46 Å and 1 Sn at 2.59 Å.", "Formation energy: −0.330 eV per atom, from fcc Cu (space group Fm-3m), hcp Zn (space group P6_3/mmc), white Sn (space group I4_1/amd; MS2 puts this form 43 meV per atom lower than grey Sn) and trigonal Se (space group P3_121).", "Magnetism: no moments. No lower state came from starting with parallel spins.", "Band gap (MS2): none, or under 0.05 eV, as the valence and conduction bands touch or nearly do. The density of states at the Fermi level, averaged over about 0.1 eV, is under 0.02 per eV per atom."], "on_the_method": {"caveats": ["This is the stannite ordering. Neutron studies find the kesterite ordering, with Cu and Zn partly mixed."]}}, "run_times": {"this_calculation": ["VASP, MS2 single point, 4 runs (8 atoms): from 1.9 min (147 k-points, light settings) to 6.1 min (147 k-points, spin-polarised, light settings) on 4 vCPUs (AMD EPYC), summing to 17 min.", "The learned potential PET-OMat, finite-difference Hessian to precondition DFT's relaxation (8 atoms): 10 s on 4 vCPUs (AMD EPYC).", "VASP, MS2 relaxation (8 atoms, 147 k-points, 3 steps): 7.3 min on 16 vCPUs (AMD EPYC).", "VASP, MS2 single point with band energies (8 atoms, 245 k-points, bands at 243 k-points): 12 min on 16 vCPUs (AMD EPYC).", "Together these used 6.2 vCPU-hours."]}}